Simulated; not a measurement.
{"formula": "Mg3RhIr2Sn3", "space_group": "P-62m", "property": "plasma frequency and Fermi velocity", "method": {"name": "r²SCAN", "program": "The DFT code and BoltzTraP2 26.3.1", "known_error": "In our tests on 28 metals, its plasma frequencies missed the measured ones by 13% in the median and were mostly too high, most of all in the magnets Fe and FeSn, at 1.7 and 2.6 times the measured."}, "notes": ["BoltzTraP2 interpolated the bands from 1708 irreducible k-points. The sums over the Fermi surface are at 300 K, without spin–orbit coupling. The plasma frequency is Drude's, unscreened. All electrons are taken to have one mean free path λ, which isn't calculated. Correlations that make electrons heavier are left out."], "values": {"plasma_frequency_eV": 4.4, "rms_fermi_velocity_1e5_m_per_s": 5.48, "resistivity_times_mean_free_path_1e-16_ohm_m2": 16.0, "lowest_plasma_frequency_eV": 3.78, "highest_plasma_frequency_eV": 4.68, "resistivity_times_mean_free_path_along_best_axis_1e-16_ohm_m2": 15.1, "resistivity_times_mean_free_path_along_worst_axis_1e-16_ohm_m2": 16.5}, "structure": {"cell": {"a": 7.52, "c": 3.291}, "sites": [["Mg", "3f", 0.3853, 0, 0], ["Rh", "1a", 0, 0, 0], ["Ir", "2d", "1/3", "2/3", 0.5], ["Sn", "3g", 0.7158, 0, 0.5]], "relaxed_in": "r²SCAN", "starting_structure": "a calculated one from the Alexandria database"}, "ground_state": {"method": "r²SCAN", "program": "dft", "energy_above_hull_meV_per_atom": 55, "magnetic_order": "none"}, "notes_on_the_results": {"notes": ["The plasma frequency is 4.68 eV in the ab plane and 3.78 along c, with a root mean square of 4.40. On their own k-mesh, these sums have 0.44 states per eV and atom at the Fermi level.", "The resistivity times λ is 16.5 × 10⁻¹⁶ Ω m² in the ab plane and 15.1 along c, with a harmonic mean of 16.0."]}, "run_times": {"this_property": ["r²SCAN single point with band energies, 2 runs (9 atoms, 324 k-points): 20 s (bands at 56 k-points) and 34 s (bands at 132 k-points) on 4 vCPUs (AMD EPYC).", "r²SCAN single point with band energies, 7 runs (9 atoms, 324 k-points): from 12 s (bands at 285 k-points) to 48 s (bands at 1,708 k-points) on 16 vCPUs (AMD EPYC), summing to 2.8 min.", "BoltzTraP2, band interpolation and Boltzmann transport, 5 runs (9 atoms): from 8 s (5 bands, 56 irreducible k-points) to 34 s (6 bands, 1,708 irreducible k-points) on 4 vCPUs (AMD EPYC), summing to 83 s.", "Together these used 53 vCPU-minutes."]}}